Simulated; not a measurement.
{"formula": "BiCr2TiO8", "space_group": "Cmmm", "property": "phonon spectrum", "method": {"name": "harmonic phonons by finite displacements in r²SCAN+U", "program": "Our DFT code for the forces and phonopy 4.13 for the dynamical matrices, with our own scripts for the force constants, their interpolation and the sums", "known_error": "In our tests of r²SCAN, 11 of 136 crystals with a measured structure had an imaginary mode, and in 7 crystals whose lowest mode was at 20i to 73i cm⁻¹, VASP's lay within 9 cm⁻¹ of it. Those tests had phonopy's usual interpolation, and not this one, which hasn't been tested against measurement. It's least sure for the softest sound waves, which it can make too stiff or too soft, above all in layers, chains or molecules."}, "notes": ["The force constants are from frozen waves at 6 distinct wavevectors, on a superlattice that is at least 9 Å across.", "The electrons are smeared by 0.15 eV, which weakens any anomaly that comes from the Fermi surface.", "The zone's boundary is listed only where a wave doubles the cell.", "r²SCAN can invent an imaginary mode in a magnetic metal: in our test it gave a stable ferromagnet (hcp Co) a large one, in two programs.", "The k-points can move a metal's low modes far: in our tests a denser mesh raised one by half in one metal, and made a large imaginary one real in another.", "A negative frequency is an imaginary one.", "Wavevectors q are in the reciprocal axes of the conventional cell.", "The vibrations are calculated without spin–orbit coupling, which can shift them with such heavy atoms.", "The remaining notes are on the crystal's structure and ground state.", "r²SCAN+U can choose the wrong magnetic order, or give one to a crystal that really has none."], "caution": "Some of these results are doubtful; see the notes after them.", "values": {"has_imaginary_modes": true, "most_imaginary_frequency_cm-1": -388, "most_imaginary_at": "q = (0, 0, 1/2)", "highest_frequency_cm-1": 747, "optical_frequencies_at_gamma_cm-1": [-326, 84, 122, 164, 176, 248, 258, 279, 282, 292, 313, 331, 333, 356, 370, 391, 407, 407, 416, 420, 444, 447, 468, 480, 517, 519, 523, 569, 572, 609, 616, 653, 747], "frequencies_at_zone_boundary_cm-1": {"q = (0, 0, 1/2)": [-388, 76, 83, 111, 120, 170, 178, 206, 208, 221, 265, 299, 303, 318, 321, 322, 333, 348, 377, 401, 414, 426, 427, 441, 443, 490, 491, 527, 527, 534, 535, 553, 609, 621, 665, 738], "q = (1, 0, 0)": [-114, 45, 98, 114, 119, 174, 184, 233, 234, 255, 262, 264, 280, 280, 291, 304, 342, 347, 408, 411, 430, 437, 468, 472, 478, 479, 481, 481, 509, 526, 530, 576, 589, 615, 663, 732], "q = (1, 0, 1/2)": [-97, 85, 114, 133, 175, 206, 208, 230, 236, 242, 244, 267, 268, 269, 318, 318, 321, 344, 355, 407, 439, 444, 447, 448, 457, 484, 488, 498, 503, 531, 538, 559, 602, 614, 665, 730], "q = (1/2, 1/2, 1/2)": [-63, 111, 136, 137, 173, 204, 206, 216, 219, 228, 270, 273, 274, 307, 309, 315, 317, 356, 358, 384, 426, 436, 438, 460, 467, 467, 475, 505, 541, 541, 565, 587, 589, 625, 653, 726], "q = (1/2, 1/2, 0)": [-53, 80, 97, 154, 158, 171, 183, 205, 231, 239, 253, 264, 279, 285, 295, 325, 365, 369, 394, 400, 408, 418, 447, 451, 467, 486, 492, 497, 541, 543, 556, 571, 599, 606, 655, 736]}, "dispersion_cm-1": {"(ζ, 0, 0)": {"ζ = 0": [-326, 0, 0, 0, 84, 122, 164, 176, 248, 258, 279, 282, 292, 313, 331, 333, 356, 370, 391, 407, 407, 416, 420, 444, 447, 468, 480, 517, 519, 523, 569, 572, 609, 616, 653, 747], "ζ = 1/2*": [-125, 55, 78, 96, 160, 170, 180, 214, 220, 257, 265, 275, 288, 301, 315, 327, 346, 357, 375, 382, 437, 442, 447, 458, 468, 470, 494, 495, 524, 527, 535, 571, 601, 615, 656, 729], "ζ = 1": [-114, 45, 98, 114, 119, 174, 184, 233, 234, 255, 262, 264, 280, 280, 291, 304, 342, 347, 408, 411, 430, 437, 468, 472, 478, 479, 481, 481, 509, 526, 530, 576, 589, 615, 663, 732]}, "(0, ζ, 0)": {"ζ = 0": [-326, 0, 0, 0, 84, 122, 164, 176, 248, 258, 279, 282, 292, 313, 331, 333, 356, 370, 391, 407, 407, 416, 420, 444, 447, 468, 480, 517, 519, 523, 569, 572, 609, 616, 653, 747], "ζ = 1/2*": [-194, 75, 77, 93, 155, 172, 197, 212, 212, 216, 243, 266, 278, 296, 296, 321, 371, 385, 392, 409, 414, 420, 455, 460, 462, 473, 477, 502, 538, 541, 543, 579, 591, 607, 661, 738], "ζ = 1": [-114, 45, 98, 114, 119, 174, 184, 233, 234, 255, 262, 264, 280, 280, 291, 304, 342, 347, 408, 411, 430, 437, 468, 472, 478, 479, 481, 481, 509, 526, 530, 576, 589, 615, 663, 732]}, "(0, 0, ζ)": {"ζ = 0": [-326, 0, 0, 0, 84, 122, 164, 176, 248, 258, 279, 282, 292, 313, 331, 333, 356, 370, 391, 407, 407, 416, 420, 444, 447, 468, 480, 517, 519, 523, 569, 572, 609, 616, 653, 747], "ζ = 1/4*": [-357, 48, 54, 96, 107, 143, 151, 188, 239, 246, 260, 293, 300, 327, 328, 330, 335, 355, 386, 404, 413, 430, 431, 436, 444, 462, 488, 522, 523, 526, 557, 563, 609, 618, 659, 742], "ζ = 1/2": [-388, 76, 83, 111, 120, 170, 178, 206, 208, 221, 265, 299, 303, 318, 321, 322, 333, 348, 377, 401, 414, 426, 427, 441, 443, 490, 491, 527, 527, 534, 535, 553, 609, 621, 665, 738]}}, "density_of_states": {"bin_width_cm-1": 40, "percent_of_modes": [0, 2, 5, 4, 6, 8, 7, 8, 6, 6, 7, 11, 6, 8, 5, 4, 3, 0, 3], "percent_imaginary": 2.8}, "mean_frequency_cm-1": null, "zero_point_energy_meV_per_atom": null, "vibrational_entropy_J_per_K_mol_atoms": null, "isochoric_heat_capacity_J_per_K_mol_atoms": null}, "structure": {"cell": {"a": 6.483, "b": 6.516, "c": 6.18}, "sites": [["Bi", "2a", 0, 0, 0], ["Cr", "4l", 0, 0.5, 0.2622], ["Ti", "2d", 0, 0, 0.5], ["O", "4g", 0.3183, 0, 0], ["O", "4h", 0.3083, 0, 0.5], ["O", "8n", 0, 0.2017, 0.2672]], "relaxed_in": "r²SCAN+U (U = 1 eV on Cr and 1.4 eV on Ti)", "starting_structure": "a calculated one from the Alexandria database"}, "ground_state": {"method": "r²SCAN+U", "program": "our DFT code", "energy_above_hull_meV_per_atom": 112, "magnetic_order": "ferromagnetic"}, "notes_on_the_results": {"notes": ["For the interpolation, each force constant is shared among its pair's periodic images, with weights that fall as the seventh power of their distance, and the shares are then adjusted to meet Born and Huang's conditions of rotational invariance and zero stress. That leaves the modes at the superlattice's own wavevectors as they were calculated.", "The imaginary modes weren't calculated again with more k-points, although too few can make one where the bands are steep.", "There are imaginary modes at 6 of the 6 wavevectors that were calculated. The lowest calculated mode is 388i cm⁻¹ at q = (0, 0, 1/2). It has 56% of its kinetic energy on O and 44% on Ti, and moves the atoms mostly along a. O moves furthest. So the crystal, as calculated, would distort at 0 K.", "The sums over the modes don't count as values, since they need every mode to be real. With every imaginary mode, which is 2.8% of all, taken as a real one of the same size, the sums over the zone give a mean frequency of 370 cm⁻¹, a zero-point energy of 68.9 meV per atom, and at 298 K an entropy of 17.3 and a heat capacity of 18.8 J/(K·mol of atoms). The lowest gap in the spectrum runs from 625 to 653 cm⁻¹.", "It's calculated as a metal, without LO–TO splitting, so if the real crystal has a gap, the top of each band of modes may be too low.", "The forces are those of its calculated ferromagnetic order at 0 K.", "The dispersion's lines are in the reciprocal axes of the conventional cell, and run from Γ up to the wave that doubles the primitive cell. A point with * is interpolated, which is least sure for the lowest branches, and can make a real mode imaginary, or an imaginary one real. On a superlattice under 10 Å across, a low mode with * can be off by half or more, as one was in our test of HfVGe.", "The remaining notes are on the crystal's structure and ground state.", "The crystal comes out as a metal with its U, which suits insulators: a U favours moments, and an order of charges or orbitals that would open a gap can be missed."]}, "run_times": {"this_property": ["Our DFT code, r²SCAN+U single point, 55 runs (spin-polarised): from 21 s (12 atoms, 512 k-points) to 3.5 min (24 atoms, 256 k-points) on 16 vCPUs, summing to 76 min.", "phonopy, phonon spectrum and thermal properties from given force constants (12 atoms): 2 s on 4 vCPUs (Intel Xeon).", "phonopy, phonon spectrum and thermal properties from given force constants (12 atoms): 1 s on 1 vCPU (Intel Xeon).", "phonopy, phonon density of states from given force constants (12 atoms): 1 s on 1 vCPU (Intel Xeon).", "phonopy, phonon dispersion from given force constants (12 atoms): 1 s on 1 vCPU (Intel Xeon).", "Together these used 20 vCPU-hours."]}}